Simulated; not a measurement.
{"formula": "ZnVMoO4", "space_group": "C2/c", "property": "electric field gradients and quadrupole couplings", "method": {"name": "r²SCAN+U (U = 1 eV on V and 2.7 eV on Mo)", "program": "dft", "known_error": "In our tests on 74 crystals, none a known magnet or with a U, 83 quadrupole couplings lay typically 10% from the measured ones, but small ones can be far off, and in four salts with nearly degenerate d orbitals Fe's Mössbauer splittings were mostly 1.6 to 3 times too large."}, "notes": ["The gradients are for atoms at rest. Vzz is the tensor's principal value of largest size. A coupling is the size of eQVzz/h, for the isotope's tabulated quadrupole moment Q (Stone, IAEA, INDC(NDS)-0833, 2021). A site's number counts its element's sites in the structure's order.", "The gradients are those of the magnetic state, whose order, uneven filling of the orbitals or slight distortion can give a site a gradient or an asymmetry that the structure's symmetry forbids. Where it makes a site's atoms differ, the largest is given. An NQR line leaves out the hyperfine field of that order, which would split it.", "The remaining notes are on the crystal's structure and ground state.", "The gap in r²SCAN+U may be too narrow, but a U on Mo or W can also open a gap in a crystal that is really a metal.", "r²SCAN+U can choose the wrong magnetic order, or give one to a crystal that really has none.", "With a U, an order of the d orbitals can distort a crystal far more than it really does."], "caution": "The crystal's structure or ground state is in some doubt; see the notes after the results.", "structure": {"cell": {"a": 8.543, "b": 8.617, "c": 6.031, "beta": 134.48}, "sites": [["Zn", "4e", 0, 0.3756, 0.25], ["V", "4c", 0.25, 0.25, 0], ["Mo", "4a", 0, 0, 0], ["O", "8f", 0.0071, 0.2463, 0.9855], ["O", "8f", 0.2447, 0.0164, 0.9933]], "relaxed_in": "r²SCAN+U (U = 1 eV on V and 2.7 eV on Mo)", "starting_structure": "a calculated one from the Alexandria database"}, "values": {"sites": {"Zn": {"Vzz_1e21_V_per_m2": 1.16, "asymmetry": 0.32, "isotope": "67Zn", "quadrupole_coupling_size_MHz": 3.41, "highest_NQR_line_MHz": 1.0}, "V": {"Vzz_1e21_V_per_m2": -7.41, "asymmetry": 0.38, "Vzz_axis": "at 74° to its shortest bond (to O)", "isotope": "51V", "quadrupole_coupling_size_MHz": 9.32, "highest_NQR_line_MHz": 1.97}, "Mo": {"Vzz_1e21_V_per_m2": 1.69, "asymmetry": 0.45, "isotope": "95Mo", "quadrupole_coupling_size_MHz": 0.901, "highest_NQR_line_MHz": 0.261}, "O1": {"Vzz_1e21_V_per_m2": 2.99, "asymmetry": 0.46, "isotope": "17O", "quadrupole_coupling_size_MHz": 1.85, "highest_NQR_line_MHz": 0.535}, "O2": {"Vzz_1e21_V_per_m2": 2.61, "asymmetry": 0.44, "isotope": "17O", "quadrupole_coupling_size_MHz": 1.62, "highest_NQR_line_MHz": 0.469}}}, "ground_state": {"method": "r²SCAN+U", "program": "dft", "energy_above_hull_meV_per_atom": 7, "magnetic_order": "antiferromagnetic"}, "notes_on_the_results": {"notes": ["By Löwdin's projections, V's d orbitals hold 3.28 electrons, and dxy + dx²−y² − (dxz + dyz)/2 − dz² is −0.64, with z along the axis of Vzz. These counts move charge from anions to cations, so they compare only between sites with like neighbours, and to about 0.03 electron. A positive imbalance makes Vzz more positive, but uneven p orbitals, which aren't counted, often outweigh it.", "The remaining notes are on the crystal's structure and ground state.", "The crystal's structure is within 0.1 Å of space group Imma.", "The crystal's relaxation began in space group Imma with 14 atoms in the primitive cell, and didn't keep that symmetry.", "The electrons with a U may settle in several states, and this is the lowest that a search found in this cell.", "A U works against bonds between atoms of Mo or W, and favours moments in their place: in our tests with r²SCAN, it removed the pairs of MoO₂'s measured structure, and took the real La₂Mo₂O₇ from 9 to 67 meV per atom above the hull. Here such atoms have moments and lie near enough to bond, so those moments, the structure and any gap may be false, and the crystal may seem more stable than it is."]}, "run_times": {"this_property": ["r²SCAN+U single point with electric field gradients (14 atoms, 6×6×6 k-mesh, spin-polarised): 37 s on 16 vCPUs (AMD EPYC).", "r²SCAN+U single point (14 atoms, 6×6×6 k-mesh, spin-polarised): 45 s on 16 vCPUs (AMD EPYC).", "Together these used 22 vCPU-minutes."]}}